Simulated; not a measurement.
{"subject": "Diffusion of one Os adatom on Ir(111)", "series": ["Adatoms on Ir(111), in which the adatom changes", "Os adatoms on metals' close-packed faces, in which the substrate's metal changes"], "substrate": "The cell has Ir₆₄ and one adatom, in 10.84 × 10.84 Å at 60°, and is 22.1 Å high. It was cut from the fcc crystal (a = 3.834 Å in r²SCAN+rVV10), with close-packed rows along x, and its lowest 32 atoms are held. The clean slab was relaxed in each semilocal method, also from one random shake, which found nothing lower by over 0.02 eV. No other reconstruction was tried, whatever the real face does.", "method": {"r²SCAN+rVV10": "Plane-wave PAW in the DFT code, with a cutoff of 570 eV (the middle of a smooth one), 3 × 3 k-points centred on Γ, Gaussian smearing of 0.15 eV extrapolated to zero, and a dipole correction. Spin is collinear, with a free moment. Each site and saddle is converged to 0.03 eV/Å on DFT's own forces, and each saddle's DFT curvature along its path is negative or nearly zero, unless a doubt says otherwise. Forces had an SCF tolerance of 1e-6 eV an atom, which is looser than the default. Each energy had the default, and the program's search for lower electronic states.", "PBEsol": "Converged in the same way at its own lattice constant (-0.1%), with a cutoff of 420 eV. Its points began at r²SCAN+rVV10's, and it had no search of its own for other sites or paths.", "RPBE": "Converged in the same way at its own lattice constant (+1.4%), with a cutoff of 420 eV. Its points began at r²SCAN+rVV10's, and it had no search of its own for other sites or paths.", "search": "The learned potential PET-MAD-S v1.6.0 and then PET-OMat-S v1.0.0, corrected to this case's 13 r²SCAN+rVV10 points, proposed the structures. From 6 unlike places it found 2 sites and traced 2 paths between sites, and 4 exchanges with one surface atom, of which DFT followed the lowest if it came within about 0.6 eV of the hops. Every energy here is DFT's, but which sites a saddle joins, and the stability of each point in other directions, rest on that corrected potential. An exchange that DFT didn't follow can still end far below the adatom's lowest site.", "left_out": "The energies have no zero-point or thermal part, and no spin–orbit coupling. The cell is neutral, and the surface has no defects but those named."}, "known_errors": ["Against 87 measured barriers on flat faces, mostly of metals, r²SCAN+rVV10's median error is 26% (0.08 eV), more often too high than too low, which misses our mark of 20%. Between cases that share an adatom or a substrate and differ by over 0.1 eV, it has the right order in 169 of 186 pairs, with a mean error of 47% of the mean difference. The measurements have errors too, and those of different laboratories sometimes differ severalfold. On the 67 that all three have, the median errors are 25% in r²SCAN+rVV10, 26% in PBEsol and 19% in RPBE.", "Against 26 measured adsorption energies of metal atoms, nearly all on metals, r²SCAN+rVV10's median error is 26% (0.53 eV; always guessing the measured median gives 15%), and it binds too strongly in 21. That misses our mark of 10%.", "A harder search from other starts, begun on another potential, was made for 24 random cases of this sort. It changed none of 31 barriers by over 0.03 eV, and 2 more had a value in only one of the searches. Rearranged structures are only met by chance, and it met one over 0.1 eV below the usual search's lowest in 1 of those cases. In one its lowest site was 1.6 eV (20%) higher.", "In 15 random cases on flat metals, two more layers with a finer k-mesh and more vacuum changed barriers by a mean of 0.01 eV (2% of their mean size) and at most 0.03 eV, and adsorption energies by a mean of 0.04 eV (1% or less of their mean size) and at most 0.14 eV. In 1 case the larger cell gave no barrier. In one more the two cells' lowest sites were unlike structures, 2.8 eV apart.", "In 11 random cases on flat metals, a wider cell changed barriers by a mean of 0.01 eV (3% of their mean size) and at most 0.07 eV, and adsorption energies by a mean of 0.04 eV (1% of their mean size) and at most 0.11 eV. In one more the two cells' lowest sites were unlike structures, 1.1 eV apart."], "meanings": "An adsorption energy is from the clean slab and the free atom, and is negative where the atom binds. A barrier for hopping is the highest saddle on the lowest route that was found from the adatom's lowest site to a copy of it, less that site's energy. A structure counts as rearranged, and not as a site, if an atom of the slab has left its place, or if the adatom lies over 2 Å below where it would touch the slab from above (by covalent radii).", "energies_eV": {"barrier for hopping, in the easiest direction": {"r²SCAN+rVV10": 0.396, "PBEsol": 0.58, "RPBE": 0.479}, "adsorption energy": {"r²SCAN+rVV10": -5.766, "PBEsol": -6.525, "RPBE": -5.061}}, "agreement_between_methods": ["The barrier for hopping spans 0.184 eV among these 3 methods, or 38% of their mean size.", "The adsorption energy spans 1.464 eV among these 3 methods, or 25% of their mean size.", "They agree on the sign of each energy that more than one of them gives."], "rates_per_second": {"about": "At 25, 100, 250 and 400 °C, for crossing one copy of that saddle from the site that its barrier counts from, by transition-state theory with no tunnelling or recrossing. Every method takes r²SCAN+rVV10's prefactors, which treat the adatom alone, on a held slab, as a quantum harmonic oscillator. The prefactors haven't been checked against measurements, and an error of 0.1 eV in a barrier changes a rate 49-fold at 25 °C and 5.6-fold at 400 °C.", "hopping, in the easiest direction": {"prefactor": "2.3e12, 2.3e12, 2.2e12, 2.2e12 (from vibrations of 2.9, 2.9 and 4.5 THz at the site, and 3.5 and 4.8 THz across the saddle)", "r²SCAN+rVV10": "4.6e5, 1.0e7, 3.4e8, 2.4e9", "PBEsol": "3.5e2, 3.3e4, 5.8e6, 1.0e8", "RPBE": "1.8e4, 7.6e5, 5.5e7, 5.8e8", "fastest_over_slowest": "1.3e3, 3.1e2, 59, 24"}}, "routes_in_r²SCAN+rVV10": {"barrier for hopping, in the easiest direction": "Routes of this height span the whole plane. On the corrected potential one of them has 2 moves, of 1.6 and 1.6 Å, and advances by (-2.7, 0.0) Å."}, "sites_and_saddles_in_r²SCAN+rVV10": {"lowest site": {"place": "an hcp hollow (above an atom of the second layer)", "nearest_neighbours_A": "3 Ir at 2.41", "height_over_the_clean_slab's_outermost_atom_A": 1.79, "most_displaced_atom_of_the_slab": "Ir, by 0.16 Å", "adatom's_Bader_charge_e": 0.19, "adatom's_Hirshfeld_moment_muB": 1.84, "cell's_moment_muB": 2.45, "change_in_the_work_function_eV": -0.53, "atoms_around_the_adatom_A": "Os 0.00 0.00 0.00; Ir 1.47 0.85 -1.71; Ir -1.47 0.85 -1.71; Ir 0.00 -1.70 -1.71; Ir 0.00 3.16 -1.79; Ir -2.74 -1.58 -1.79; Ir 2.74 -1.58 -1.79; Ir 0.00 0.00 -3.94"}, "saddle of the hop": {"energy_over_the_lowest_site_eV": 0.396, "place": "a bridge", "nearest_neighbours_A": "2 Ir at 2.37", "height_over_the_clean_slab's_outermost_atom_A": 1.88, "most_displaced_atom_of_the_slab": "Ir, by 0.15 Å", "adatom's_Bader_charge_e": 0.2, "adatom's_Hirshfeld_moment_muB": 2.31, "cell's_moment_muB": 3.06, "change_in_the_work_function_eV": -0.57, "adatom's_rough_share_of_the_motion_along_the_path": 0.93, "atoms_around_the_adatom_A": "Os 0.00 0.00 0.00; Ir -1.50 -0.04 -1.84; Ir 1.50 -0.04 -1.84; Ir 0.00 2.26 -1.80; Ir 0.00 -2.40 -1.81; Ir -2.74 2.32 -1.88; Ir 2.74 2.32 -1.88; Ir -2.73 -2.43 -1.89; Ir 2.73 -2.43 -1.89; Ir 0.00 -0.85 -4.05"}, "other site 1": {"energy_over_the_lowest_site_eV": 0.118, "place": "an fcc hollow (above no atom of the second layer)", "nearest_neighbours_A": "3 Ir at 2.43", "height_over_the_clean_slab's_outermost_atom_A": 1.88, "most_displaced_atom_of_the_slab": "Ir, by 0.14 Å", "adatom's_Bader_charge_e": 0.2, "adatom's_Hirshfeld_moment_muB": 2.12, "cell's_moment_muB": 3.17, "change_in_the_work_function_eV": -0.59, "atoms_around_the_adatom_A": "Os 0.00 0.00 0.00; Ir -1.44 -0.83 -1.77; Ir 1.44 -0.83 -1.77; Ir 0.00 1.66 -1.77; Ir 0.00 -3.17 -1.88; Ir 2.74 1.58 -1.88; Ir -2.74 1.58 -1.88"}}, "clean_surface": {"work_function_eV": {"r²SCAN+rVV10": 5.57, "PBEsol": 5.57, "RPBE": 5.31}, "top_layer's_d_band_centre_from_the_Fermi_level_eV": {"r²SCAN+rVV10": {"Ir": -2.32}}}, "free_atom": {"moment_muB": {"r²SCAN+rVV10": 4.0, "PBEsol": 4.0, "RPBE": 4.0}}, "notes_on_the_results": {"doubts": ["The methods give the adatom unlike spins at its lowest site, with 1.8 μB in r²SCAN+rVV10, 0.0 μB in PBEsol and 0.5 μB in RPBE."]}, "run_times": ["r²SCAN+rVV10 relaxation of a bulk metal in the DFT code (1 atoms): 12 s on 8 vCPUs (AMD EPYC).", "r²SCAN+rVV10 relaxation of a clean slab (64 atoms): 551 s on 16 vCPUs (AMD EPYC).", "search for sites and paths on the learned potential PET-MAD-S v1.6.0 (65 atoms): 225 s on 8 vCPUs (AMD EPYC).", "r²SCAN+rVV10 single points that steer the search in the DFT code, 2 runs (65 atoms): 19 to 21 s each on one H100.", "search for sites and paths on the learned potential PET-OMat-S v1.0.0, corrected to the DFT points so far, 2 runs (65 atoms): 108 to 131 s each on 8 vCPUs (AMD EPYC, Intel Xeon).", "r²SCAN+rVV10 points that settle a minimum, and its search for lower states, in the DFT code, 2 runs (65 atoms): 48 to 62 s each on one H100.", "r²SCAN+rVV10 points that settle a saddle, and its search for lower states, in the DFT code (65 atoms): 62 s on one H100.", "r²SCAN+rVV10 single point of a clean slab, with the search for lower states, in the DFT code (64 atoms): 474 s on 16 vCPUs (AMD EPYC).", "r²SCAN+rVV10 states of a free atom in the DFT code (1 atoms): 363 s on 8 vCPUs (AMD EPYC).", "r²SCAN+rVV10 single points for the adatom's vibrations in the DFT code, 2 runs (65 atoms): 40 to 60 s each on one H100.", "PBEsol relaxation of a bulk metal in the DFT code (1 atoms): 8 s on 8 vCPUs (AMD EPYC).", "PBEsol relaxation of a clean slab, 2 runs (64 atoms): 17 to 185 s each on 16 vCPUs (AMD EPYC).", "PBEsol single point of a clean slab, with the search for lower states, in the DFT code (64 atoms): 175 s on 16 vCPUs (AMD EPYC).", "PBEsol states of a free atom in the DFT code (1 atoms): 23 s on 8 vCPUs (AMD EPYC).", "PBEsol points that settle a minimum, and its search for lower states, in the DFT code, 2 runs (65 atoms): 32 to 57 s each on one H100.", "PBEsol points that settle a saddle, and its search for lower states, in the DFT code (65 atoms): 39 s on one H100.", "RPBE relaxation of a bulk metal in the DFT code (1 atoms): 9 s on 8 vCPUs (AMD EPYC).", "RPBE relaxation of a clean slab, 2 runs (64 atoms): 16 to 190 s each on 16 vCPUs (AMD EPYC).", "RPBE single point of a clean slab, with the search for lower states, in the DFT code (64 atoms): 210 s on 16 vCPUs (AMD EPYC).", "RPBE states of a free atom in the DFT code (1 atoms): 55 s on 8 vCPUs (AMD EPYC).", "RPBE points that settle a minimum, and its search for lower states, in the DFT code, 2 runs (65 atoms): 40 to 43 s each on one H100.", "RPBE points that settle a saddle, and its search for lower states, in the DFT code (65 atoms): 43 s on one H100."]}